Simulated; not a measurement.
{"series": "A molecule breaks one of a surface atom's bonds (the etchant: HF; the surface: α-cristobalite SiO₂(101) with 4.9 single silanols per nm²; the site: 1; the bond: to *O (a back bond); the atom's end groups: (CH₃)₃; the atom's bonds to the solid: 1; the added atom: Si through O)", "what_changes": "the proton's relay", "about": "These values are gathered from the members' own records, and the series may have further members that aren't given here. A pair of members is compared in the methods that have both. The methods disagree on it if two put it in opposite orders, each by more than any stated margin, and it's otherwise too close to tell if one is within that margin. Signs are counted likewise. A percentage is null where the mean size is within the margin. Agreement between methods doesn't show that they're right.", "quantities": [{"quantity": "the barrier from the lowest earlier minimum on the surface to the saddle, in eV"}, {"quantity": "the largest rise on the whole way from the reactants to the products, any desorption included, in eV"}, {"quantity": "the saddle's energy from the gas, in eV"}, {"quantity": "the adsorption energy, in eV", "methods_and_checks": ["Plane-wave PAW DFT on slabs in VASP 6.6.1, with no zero-point terms. A learned potential proposed the structures, r²SCAN+rVV10 converged them, and any other method is a single point on those. Where 17 saddles from the same search were set against experiments, mostly for small molecules on silicon and metals, r²SCAN+rVV10's energy from the gas was off by 0.38 eV on average (70% of their mean size), and too low in 16. Against seven measured activation energies of eliminations from silanes, halodisilanes and germanes in the gas, r²SCAN+rVV10 with zero-point terms was off by 0.18 eV on average (8%), and missed our mark on the changes between like reactions (0.28 eV off, or about 100% of their mean size). On those molecules ωB97M-V (7%) and CCSD(T) (5%) met our marks. The highest step of one atom's removal didn't predict the measured activation energies of eight whole etches of Si and SiO₂, and missed our mark. Three of those, all by halogens or their atoms, had a stage for which no path to a stable product was found, and the other five were off by 0.8 eV on average (about 80%). These checks, and any counts of repeated searches, are from calculations in our DFT code, another code. The quickest 26 of 28 steps that were searched afresh in both codes had the same sort of outcome, though in one a search found only a part of the path. Their r²SCAN+rVV10 barriers and other energies differed by a mean 0.018 eV (under 2%), and by at most 0.05 eV but for two reaction energies (0.13 and 0.28 eV), whose searches probably found different products. The other 2 weren't compared. RPBE has no dispersion term, so can put a state that dispersion binds, as it does a large adsorbed molecule, far too high. The methods' agreement is therefore also counted without it. A value “on a cluster” is a hybrid's on the slab, corrected to the named method on a cluster that is cut from it, and so isn't independent of that hybrid's."], "members": [{"member": "H₂O", "r²SCAN+rVV10": -1.5, "CCSD(T) on a cluster": -1.35, "HSE06-D3(BJ)": -1.37, "rev-vdW-DF2": -1.38, "RPBE": -0.6, "ωB97M-V on a cluster": -1.39}, {"member": "NH₃", "note": "Its own record lists a doubt. Its path starts with one bond already parted, for which no saddle was located.", "r²SCAN+rVV10": -1.64, "CCSD(T) on a cluster": -1.51, "HSE06-D3(BJ)": -1.54, "rev-vdW-DF2": -1.56, "RPBE": -0.84, "ωB97M-V on a cluster": -1.55}, {"member": "none", "note": "Its own record lists a doubt.", "r²SCAN+rVV10": -0.73, "CCSD(T) on a cluster": -0.59, "HSE06-D3(BJ)": -0.66, "rev-vdW-DF2": -0.66, "RPBE": -0.28, "ωB97M-V on a cluster": -0.63}], "agreement": {"margin": 0.03, "all methods but CCSD(T) on a cluster and RPBE and ωB97M-V on a cluster": {"on_each_member's_sign": {"agree": 3, "disagree": 0}, "on_each_pair's_order": {"agree": 3, "disagree": 0}}, "all methods": {"on_each_member's_sign": {"agree": 3, "disagree": 0}, "on_each_pair's_order": {"agree": 3, "disagree": 0}}, "HSE06-D3(BJ) against r²SCAN+rVV10": {"on_each_member's_sign": {"agree": 3, "disagree": 0}, "on_each_pair's_order": {"agree": 3, "disagree": 0}, "mean_difference": 0.1, "mean_absolute_difference_as_percent_of_the_mean_size": 7.8, "mean_absolute_difference_in_changes_between_members_as_percent_of_their_mean_size": 6.6}, "rev-vdW-DF2 against r²SCAN+rVV10": {"on_each_member's_sign": {"agree": 3, "disagree": 0}, "on_each_pair's_order": {"agree": 3, "disagree": 0}, "mean_difference": 0.09, "mean_absolute_difference_as_percent_of_the_mean_size": 7.0, "mean_absolute_difference_in_changes_between_members_as_percent_of_their_mean_size": 5.5}, "CCSD(T) on a cluster against r²SCAN+rVV10": {"on_each_member's_sign": {"agree": 3, "disagree": 0}, "on_each_pair's_order": {"agree": 3, "disagree": 0}, "mean_difference": 0.14, "mean_absolute_difference_as_percent_of_the_mean_size": 10.9, "mean_absolute_difference_in_changes_between_members_as_percent_of_their_mean_size": 2.2}, "RPBE against r²SCAN+rVV10": {"on_each_member's_sign": {"agree": 3, "disagree": 0}, "on_each_pair's_order": {"agree": 3, "disagree": 0}, "mean_difference": 0.717, "mean_absolute_difference_as_percent_of_the_mean_size": 55.6, "mean_absolute_difference_in_changes_between_members_as_percent_of_their_mean_size": 49.5}, "ωB97M-V on a cluster against r²SCAN+rVV10": {"on_each_member's_sign": {"agree": 3, "disagree": 0}, "on_each_pair's_order": {"agree": 3, "disagree": 0}, "mean_difference": 0.1, "mean_absolute_difference_as_percent_of_the_mean_size": 7.8, "mean_absolute_difference_in_changes_between_members_as_percent_of_their_mean_size": 2.2}}}, {"quantity": "the reaction energy, in eV", "methods_and_checks": ["Plane-wave PAW DFT on slabs in VASP 6.6.1, with no zero-point terms. A learned potential proposed the structures, r²SCAN+rVV10 converged them, and any other method is a single point on those. Where 17 saddles from the same search were set against experiments, mostly for small molecules on silicon and metals, r²SCAN+rVV10's energy from the gas was off by 0.38 eV on average (70% of their mean size), and too low in 16. Against seven measured activation energies of eliminations from silanes, halodisilanes and germanes in the gas, r²SCAN+rVV10 with zero-point terms was off by 0.18 eV on average (8%), and missed our mark on the changes between like reactions (0.28 eV off, or about 100% of their mean size). On those molecules ωB97M-V (7%) and CCSD(T) (5%) met our marks. The highest step of one atom's removal didn't predict the measured activation energies of eight whole etches of Si and SiO₂, and missed our mark. Three of those, all by halogens or their atoms, had a stage for which no path to a stable product was found, and the other five were off by 0.8 eV on average (about 80%). These checks, and any counts of repeated searches, are from calculations in our DFT code, another code. The quickest 26 of 28 steps that were searched afresh in both codes had the same sort of outcome, though in one a search found only a part of the path. Their r²SCAN+rVV10 barriers and other energies differed by a mean 0.018 eV (under 2%), and by at most 0.05 eV but for two reaction energies (0.13 and 0.28 eV), whose searches probably found different products. The other 2 weren't compared. RPBE has no dispersion term, so can put a state that dispersion binds, as it does a large adsorbed molecule, far too high. The methods' agreement is therefore also counted without it. A value “on a cluster” is a hybrid's on the slab, corrected to the named method on a cluster that is cut from it, and so isn't independent of that hybrid's. A relay comes back unchanged, so it can't change this energy. Any differences here only show which forms of the surface and the product each case's search found."], "members": [{"member": "H₂O", "r²SCAN+rVV10": -0.16, "CCSD(T) on a cluster": 0.0, "HSE06-D3(BJ)": -0.01, "rev-vdW-DF2": -0.13, "RPBE": -0.52, "ωB97M-V on a cluster": -0.04}, {"member": "NH₃", "note": "Its own record lists a doubt. It's to the lowest product found. The path's own is -0.03 eV in r²SCAN+rVV10.", "r²SCAN+rVV10": -0.16, "HSE06-D3(BJ)": 0.0, "rev-vdW-DF2": -0.13, "RPBE": -0.52}, {"member": "none", "note": "Its own record lists a doubt.", "r²SCAN+rVV10": -0.16, "CCSD(T) on a cluster": 0.0, "HSE06-D3(BJ)": -0.01, "rev-vdW-DF2": -0.13, "RPBE": -0.52, "ωB97M-V on a cluster": -0.04}], "agreement": {"margin": 0.03, "all methods but CCSD(T) on a cluster and RPBE and ωB97M-V on a cluster": {"on_each_member's_sign": {"agree": 0, "disagree": 0, "too_close_to_tell": 3}, "on_each_pair's_order": {"agree": 0, "disagree": 0, "too_close_to_tell": 3}}, "all methods": {"on_each_member's_sign": {"agree": 0, "disagree": 0, "too_close_to_tell": 3}, "on_each_pair's_order": {"agree": 0, "disagree": 0, "too_close_to_tell": 3}}, "HSE06-D3(BJ) against r²SCAN+rVV10": {"on_each_member's_sign": {"agree": 0, "disagree": 0, "too_close_to_tell": 3}, "on_each_pair's_order": {"agree": 0, "disagree": 0, "too_close_to_tell": 3}, "mean_difference": 0.153, "mean_absolute_difference_as_percent_of_the_mean_size": 95.8, "mean_absolute_difference_in_changes_between_members_as_percent_of_their_mean_size": null}, "rev-vdW-DF2 against r²SCAN+rVV10": {"on_each_member's_sign": {"agree": 3, "disagree": 0}, "on_each_pair's_order": {"agree": 0, "disagree": 0, "too_close_to_tell": 3}, "mean_difference": 0.03, "mean_absolute_difference_as_percent_of_the_mean_size": 18.8, "mean_absolute_difference_in_changes_between_members_as_percent_of_their_mean_size": null}, "RPBE against r²SCAN+rVV10": {"on_each_member's_sign": {"agree": 3, "disagree": 0}, "on_each_pair's_order": {"agree": 0, "disagree": 0, "too_close_to_tell": 3}, "mean_difference": -0.36, "mean_absolute_difference_as_percent_of_the_mean_size": 225.0, "mean_absolute_difference_in_changes_between_members_as_percent_of_their_mean_size": null}, "CCSD(T) on a cluster against r²SCAN+rVV10": {"on_each_member's_sign": {"agree": 0, "disagree": 0, "too_close_to_tell": 2}, "on_each_pair's_order": {"agree": 0, "disagree": 0, "too_close_to_tell": 1}, "mean_difference": 0.16, "mean_absolute_difference_as_percent_of_the_mean_size": 100.0, "mean_absolute_difference_in_changes_between_members_as_percent_of_their_mean_size": null}, "ωB97M-V on a cluster against r²SCAN+rVV10": {"on_each_member's_sign": {"agree": 2, "disagree": 0}, "on_each_pair's_order": {"agree": 0, "disagree": 0, "too_close_to_tell": 1}, "mean_difference": 0.12, "mean_absolute_difference_as_percent_of_the_mean_size": 75.0, "mean_absolute_difference_in_changes_between_members_as_percent_of_their_mean_size": null}}}]}